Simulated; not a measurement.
{"formula": "C22H42", "space_group": "P-1", "property": "refractive index and optical absorption", "method": {"name": "r²SCAN+rVV10 by independent particles, moved to HSE06's gap, without excitons, local fields, phonons or spin–orbit coupling", "program": "dft", "known_error": "In our tests on three crystals of molecules or rare-gas atoms the refractive index was 6 to 9% too high, partly because their relaxed cells are denser than the measured ones."}, "notes": ["Local fields, which are strong in a molecule or a molecular ion, would lower the index most along its bonds, and can halve the birefringence.", "The onsets rest on HSE06's gap, which is too narrow in such crystals, and leave out excitons, which lower a real edge and so take back much of that error, or reverse it. In our two tests, that gap lay 0.3 and 0.4 eV above the measured edge of absorption.", "Coordinates of k are in the reciprocal axes of the conventional cell.", "The remaining notes are on the crystal's structure and ground state.", "In a crystal of molecules, the gap in r²SCAN+rVV10 was typically 35 to 45% narrower than by G₀W₀ in our tests."], "values": {"refractive_index_at_long_wavelengths": 1.63, "electronic_permittivity": 2.65, "refractive_index_at_589_nm": 1.65, "refractive_index_at_589_nm_by_polarisation": {"at 31° from a": 1.6, "at 49° from b": 1.63, "at 26° from c": 1.71}, "birefringence_at_long_wavelengths": 0.102, "birefringence_at_589_nm": 0.115, "abbe_number": 50, "onset_of_direct_absorption_at_1_per_μm_eV": 5.87, "onset_above_band_gap_eV": 0.12, "onset_of_direct_absorption_at_10_per_μm_eV": 5.9, "direct_absorption_at_589_nm_per_μm": 0, "efficiency_of_an_ideal_solar_cell_0.5_μm_thick_by_direct_absorption_percent": 0.0}, "structure": {"cell": {"a": 6.072, "b": 8.08, "c": 10.425, "alpha": 87.68, "beta": 87.51, "gamma": 68.33}, "sites": [["C", "2i", 0.0145, 0.2264, 0.3003], ["C", "2i", 0.0152, 0.9213, 0.2514], ["C", "2i", 0.0448, 0.2811, 0.4161], ["C", "2i", 0.0817, 0.5512, 0.5119], ["C", "2i", 0.1389, 0.4709, 0.8109], ["C", "2i", 0.1695, 0.0346, 0.262], ["C", "2i", 0.1788, 0.6476, 0.7889], ["C", "2i", 0.1866, 0.709, 0.926], ["C", "2i", 0.3134, 0.0305, 0.1357], ["C", "2i", 0.3528, 0.9357, 0.3631], ["C", "2i", 0.4244, 0.617, 0.7262], ["H", "2i", 0.0378, 0.5022, 0.146], ["H", "2i", 0.064, 0.0923, 0.6546], ["H", "2i", 0.0351, 0.7089, 0.9856], ["H", "2i", 0.128, 0.0245, 0.8157], ["H", "2i", 0.1262, 0.7879, 0.22], ["H", "2i", 0.1531, 0.3969, 0.7242], ["H", "2i", 0.1394, 0.5895, 0.418], ["H", "2i", 0.1863, 0.1892, 0.4728], ["H", "2i", 0.2069, 0.0576, 0.0509], ["H", "2i", 0.2419, 0.4607, 0.5566], ["H", "2i", 0.2009, 0.8386, 0.9307], ["H", "2i", 0.2698, 0.9225, 0.4561], ["H", "2i", 0.2683, 0.3845, 0.8782], ["H", "2i", 0.3445, 0.6126, 0.9703], ["H", "2i", 0.4003, 0.1273, 0.1362], ["H", "2i", 0.4426, 0.5692, 0.6288], ["H", "2i", 0.4515, 0.8984, 0.1253], ["H", "2i", 0.4521, 0.8012, 0.3297], ["H", "2i", 0.4797, 0, 0.3763], ["H", "2i", 0.4582, 0.7409, 0.7211], ["H", "2i", 0.4364, 0.4801, 0.2167]], "relaxed_in": "r²SCAN+rVV10", "starting_structure": "a measured one from the Crystallography Open Database"}, "ground_state": {"method": "r²SCAN+rVV10", "program": "dft", "energy_above_hull_meV_per_atom": 84, "magnetic_order": "none"}, "notes_on_the_results": {"notes": ["Every transition is moved up by 0.95 eV, which makes the least direct gap 5.87 eV, as in HSE06. The band gap in HSE06 is 5.75 eV, and without phonons nothing is absorbed between the two.", "The transition across r²SCAN+rVV10's least direct gap, at a point near k = (0.13, 0.24, 0.34), is allowed: its Kane energy 2|p|²/m is 1.35 eV, as a mean over polarisations.", "Some polarisation reaches 1 per μm at 5.87 eV, and at 6.32 eV all of them do, a spread of 0.45 eV. The first polarisation lies at 22° from c and the last at 45° from b, 84° apart.", "Up to 13 eV, the mean ε₂, smoothed by 0.1 eV, has a peak of 2.1 at 6.1 eV.", "The remaining notes are on the crystal's structure and ground state.", "Its volume ends 7% smaller than in the measured structure from which it began. The calculation leaves out thermal and zero-point expansion."]}, "run_times": {"this_property": ["HSE06 single point with band energies (64 atoms, 12 k-points, bands at 8 k-points): 27 s on 16 vCPUs (AMD EPYC).", "r²SCAN+rVV10 single point with independent-particle optics (64 atoms, 48 k-points, 24-point k-mesh for the optics, 197 bands, k·p interpolation between the k-points): 34 s on 16 vCPUs (AMD EPYC).", "r²SCAN+rVV10 single point with independent-particle optics (64 atoms, 48 k-points, 1 k-point for the optics, 94 empty bands): 25 s on 16 vCPUs (AMD EPYC).", "Together these used 23 vCPU-minutes."]}}